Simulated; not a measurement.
{"formula": "Ca3Rh(CN)3", "space_group": "P6_3/m", "property": "lattice thermal conductivity", "of": {"temperature_K": 600}, "method": {"name": "the phonons' Boltzmann equation with three-phonon, four-phonon and isotope scattering, and wave-like tunnelling between branches, on forces from r²SCAN", "program": "The DFT code, phono3py 4.13 and FourPhonon 1.3, with our own scripts for the force constants", "known_error": "In our tests near 300 K, some in PBEsol, crystals that were too anharmonic for this method or had imaginary modes came out at 0.3 to 4 times the measured value."}, "notes": ["The crystal is taken as perfectly ordered, and any mixing of its elements on one kind of site, as in a solid solution, would usually lower the conductivity, and greatly if their masses differ widely.", "Wavevectors q are in the reciprocal axes of the conventional cell."], "caution": "Some of these results are doubtful; see the notes after them.", "values": {"conductivity_W_per_m_K": null}, "structure": {"cell": {"a": 8.543, "c": 5.084}, "sites": [["Ca", "6h", 0.357, 0.0585, 0.25], ["Rh", "2c", "1/3", "2/3", 0.25], ["C", "6h", 0.1313, 0.7, 0.25], ["N", "6h", 0.0157, 0.7452, 0.25]], "relaxed_in": "r²SCAN", "starting_structure": "a guess, made by putting other elements into a known structure and scaling its cell"}, "ground_state": {"method": "r²SCAN", "program": "dft", "energy_above_hull_meV_per_atom": 40, "magnetic_order": "none"}, "notes_on_the_results": {"notes": ["The conductivity isn't settled, since the calculation gives its phonons a mean width of 13.4% of their frequencies, which is too wide for the method, whose limit is 8%. That width may be the method's error, since the crystal has stiff bonds, with phonons up to 1812 cm⁻¹, and where such bonds swing, as in a molecular ion, this method can overstate four-phonon scattering. Without four-phonon scattering, whose calculated rates are unsure once they are so high, the mean width would be 5.0%. The fitted force constants give no imaginary phonon.", "The solution itself came to 1.07 W/(m K), as a mean over directions. That and the figures below may be far off, and count as no values. In our tests, crystals that were too anharmonic mostly came out at 0.4 to 0.9 times their measured conductivities, but CuI at 4 times. The force constants were fitted to the forces in 70 randomly displaced supercells, with Born charges found by perturbation theory with r²SCAN.", "By direction, the solution came to 0.96 W/(m K) in the plane of a and b, and 1.31 along c.", "The heat capacity is 2.27 MJ/(m³ K). In displacements as large as classical thermal motion's, the cubic forces are 25% of the harmonic ones. The strongest bonds set that figure, which says little of a loosely held atom. Over all the modes, most of which carry little heat, the phonons' widths are on average 13.4% of their frequencies, and would be 5.0% without four-phonon scattering. Four-phonon collisions make 40% of the scattering of those that carry the heat.", "Half of the heat is carried by phonons below 50 cm⁻¹, and nine tenths below 172, in a spectrum that reaches 1812 and whose widest gap runs from 588 to 1701. Half is carried by free paths of over 6.6 nm, in modes that hold 0.67% of the heat capacity. Half is carried by phonons that are faster than 2.7 km/s, and half by those that live longer than 2.1 ps. These medians follow whichever modes still carry the heat, so more scattering can raise them.", "By frequency, in steps of 25 cm⁻¹ from zero, the shares of the heat are 23, 25, 22, 8, 3, 5, 5, 4 and 2%, with 4% above 225. By branch, counted from the lowest at each wavevector, the first 6 carry 25, 34, 11, 2, 3 and 1%, and the other 54 together 23%.", "These are the 8 modes with the largest shares of the heat on this mesh of 275 wavevectors, each with its number of equivalent wavevectors, its frequency, speed and lifetime, and their joint share: branch 2 at q = (1/5, 0, 0), ×6, 25 cm⁻¹, 2.8 km/s, 14 ps, 10.5%; branch 2 at q = (0, 0, 1/11), ×2, 16 cm⁻¹, 2.8 km/s, 37 ps, 5.6%; branch 1 at q = (0, 0, 1/11), ×2, 16 cm⁻¹, 2.8 km/s, 37 ps, 5.6%; branch 2 at q = (1/5, 0, 1/11), ×12, 39 cm⁻¹, 3.7 km/s, 2.2 ps, 4.6%; branch 3 at q = (1/5, 0, 0), ×6, 51 cm⁻¹, 4.9 km/s, 1.5 ps, 3.5%; branch 1 at q = (1/5, 0, 1/11), ×12, 27 cm⁻¹, 2.4 km/s, 3.9 ps, 3.5%; branch 2 at q = (1/5, 1/5, 1/11), ×12, 53 cm⁻¹, 3.4 km/s, 2.6 ps, 3.5%; branch 2 at q = (1/5, 1/5, 0), ×6, 43 cm⁻¹, 2.8 km/s, 6.0 ps, 2.9%. The modes nearest Γ also stand for the longer waves that the mesh misses, so their shares, and those of the lowest frequencies, depend on the mesh. The four-phonon rates are sampled at random, so the lifetime and share of a mode that is scattered mostly that way can be far off.", "It would be 48% higher without four-phonon scattering, the same with one isotope of each element, and the same by relaxation times, which treat every collision as resisting the flow. Tunnelling between modes gives 44% of it, or 0.47 W/(m K), which is left out of the shares of the heat above. Our own correction for the longest sound waves, which phono3py's mesh samples poorly, gives 8% of the conductivity. In grains of 100 nm, whose walls scatter every phonon, it is 0.99 W/(m K), or 93% as much. That includes 0.48 W/(m K) of tunnelling, which was calculated again with the walls' scattering added to the modes' widths. Of the heat in those grains, tunnelling aside, half is carried below 52 cm⁻¹ and nine tenths below 182, and the lowest three branches carry 66%. With tunnelling, the conductivity within such a grain is 0.90 W/(m K) along a, 0.90 along b and 1.16 along c. Tunnelling isn't calculated again for the mean values without four-phonon scattering and with one isotope of each element, but is held at 0.47 W/(m K).", "By the fitted force constants, the lowest optical mode at Γ is 65 cm⁻¹, moving the atoms mostly perpendicular to c, with 48% of its kinetic energy on Rh, 24% on N, 17% on Ca and 11% on C; and the lowest mode of the waves that double the cell, at M, is 43 cm⁻¹, moving the atoms mostly perpendicular to c, with 50% of its kinetic energy on Ca and 31% on Rh. A mode can be low because its atoms are heavy, so these shares needn't show which atom is held most loosely.", "At 600 K its phonons are strongly damped. Heat then also shifts their frequencies, which is left out, and can change the value by a third or more. The widths and the four-phonon share may be too high, and the conductivity too low, since the crystal has stiff bonds, with phonons up to 1812 cm⁻¹, and where such bonds swing, as in a molecular ion, this method can overstate four-phonon scattering.", "A separate calculation of its harmonic spectrum, by frozen waves, found no imaginary mode at its own wavevectors.", "The remaining notes are on the crystal's structure and ground state.", "At its size, the gap in r²SCAN is typically 20 to 40% too narrow, by our tests, and can be under half the real one."]}, "run_times": {"this_property": ["Drawing of randomly displaced supercells: 2 s on 4 vCPUs (AMD EPYC).", "r²SCAN single point, 74 runs: from 8 s (60 atoms, 2×2×2 k-mesh) to 55 s (100 atoms, 4 k-points) on 16 vCPUs, summing to 25 min.", "r²SCAN DFPT permittivity and Born charges with their ground state (20 atoms, 96 k-points, further k-points of its own for the field's response): 14 s on 16 vCPUs (AMD EPYC).", "phono3py and FourPhonon, phonon Boltzmann transport with three-phonon scattering and randomly sampled four-phonon processes, after a fit of force constants to given forces (20 atoms, 275 three-phonon q-points): 2.1 min on 16 vCPUs (AMD EPYC).", "Together these used 7.2 vCPU-hours."]}}